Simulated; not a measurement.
{"formula": "TlTaOI4", "space_group": "C2", "property": "electric field gradients and quadrupole couplings", "method": {"name": "r²SCAN+rVV10", "program": "dft", "known_error": "In our tests on 74 crystals, 83 quadrupole couplings of various elements lay typically 10% from the measured ones, and within 25% four times in five, though small ones can be far off."}, "notes": ["The gradients are for atoms at rest. Vzz is the tensor's principal value of largest size. A coupling is the size of eQVzz/h, for the isotope's tabulated quadrupole moment Q (Stone, IAEA, INDC(NDS)-0833, 2021). A site's number counts its element's sites in the structure's order.", "Spin–orbit coupling is left out, which can move the gradients at and beside Tl, Ta and I. In our tests it moved some heavy elements' by next to nothing, and Bi's in Bi₂Se₃ by over half.", "We haven't compared a gradient at Tl with measurement, so the known error doesn't cover it.", "The remaining notes are on the crystal's structure and ground state.", "With spin–orbit coupling a gap in r²SCAN+rVV10 is usually too narrow, so it needn't be nearer the real one than the gap without."], "caution": "The crystal's structure or ground state is in some doubt; see the notes after the results.", "structure": {"cell": {"a": 14.495, "b": 3.924, "c": 8.207, "beta": 106.79}, "sites": [["Tl", "2a", 0, 0, 0], ["Ta", "2b", 0, 0.5295, 0.5], ["O", "2b", 0, 0.0026, 0.5], ["I", "4c", 0.1405, 0.497, 0.3327], ["I", "4c", 0.1439, 0.4977, 0.8088]], "relaxed_in": "r²SCAN+rVV10", "starting_structure": "a calculated one, made by putting other elements into a structure from the Materials Project or the Crystallography Open Database and relaxing it with the learned potential PET-OMat"}, "values": {"sites": {"Tl": {"Vzz_1e21_V_per_m2": -2.89, "asymmetry": 0.69}, "Ta": {"Vzz_1e21_V_per_m2": -62.2, "asymmetry": 0.05, "isotope": "181Ta", "quadrupole_coupling_size_MHz": 4767, "highest_NQR_line_MHz": 1021}, "O": {"Vzz_1e21_V_per_m2": -1.14, "asymmetry": 0.15, "isotope": "17O", "quadrupole_coupling_size_MHz": 0.708, "highest_NQR_line_MHz": 0.212}, "I1": {"Vzz_1e21_V_per_m2": 25.8, "asymmetry": 0.75, "Vzz_axis": "towards a neighbouring Ta", "isotope": "127I", "quadrupole_coupling_size_MHz": 428, "highest_NQR_line_MHz": 118}, "I2": {"Vzz_1e21_V_per_m2": 27.5, "asymmetry": 0.65, "Vzz_axis": "towards a neighbouring Ta", "isotope": "127I", "quadrupole_coupling_size_MHz": 458, "highest_NQR_line_MHz": 128}}}, "ground_state": {"method": "r²SCAN+rVV10", "program": "dft", "energy_above_hull_meV_per_atom": 0, "magnetic_order": "none"}, "notes_on_the_results": {"notes": ["By Löwdin's projections, I1's p orbital along the axis of Vzz holds 1.62 electrons, and the two across it 1.77 each on average; I2's p orbital along the axis of Vzz holds 1.62 electrons, and the two across it 1.79 each on average. These counts move charge from anions to cations, so they compare only between sites with like neighbours, and to about 0.03 electron. In our tests an imbalance of under 0.2 electron followed the gradient poorly.", "The remaining notes are on the crystal's structure and ground state.", "At its size, the gap in r²SCAN+rVV10 is typically 20 to 40% too narrow, by our tests, and can be under half the real one."]}, "run_times": {"this_property": ["r²SCAN+rVV10 single point with electric field gradients (7 atoms, 200 k-points): 45 s on 4 vCPUs (Intel Xeon).", "r²SCAN+rVV10 single point (7 atoms, 200 k-points): 55 s on 4 vCPUs (Intel Xeon).", "Together these used 6.7 vCPU-minutes."]}}